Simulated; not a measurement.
{"formula": "C8H14Cl4CuN4S2", "space_group": "P-1", "property": "electric field gradients and quadrupole couplings", "method": {"name": "r²SCAN+rVV10", "program": "dft", "known_error": "In our tests on 74 crystals, none a known magnet or with a U, 83 quadrupole couplings lay typically 10% from the measured ones, but small ones can be far off, and in four salts with nearly degenerate d orbitals Fe's Mössbauer splittings were mostly 1.6 to 3 times too large."}, "notes": ["The gradients are for atoms at rest. Vzz is the tensor's principal value of largest size. A coupling is the size of eQVzz/h, for the isotope's tabulated quadrupole moment Q (Stone, IAEA, INDC(NDS)-0833, 2021). A site's number counts its element's sites in the structure's order.", "The gradients are those of the magnetic state, whose order, uneven filling of the orbitals or slight distortion can give a site a gradient or an asymmetry that the structure's symmetry forbids. Where it makes a site's atoms differ, the largest is given. An NQR line leaves out the hyperfine field of that order, which would split it.", "Our tests had no ²H, and no ¹⁴N in a molecule. Where water or a CH₃, NH₃ or NH₄ group turns, a measured coupling is an average, and can be far smaller.", "The remaining notes are on the crystal's structure and ground state.", "r²SCAN binds monovalent Cu in halides too weakly against divalent Cu and the metal, by 0.3 to 0.5 eV for each Cu atom in our tests against measurement. So it makes the real CuCl, CuBr and CuI unstable, and halides with less Cu too stable.", "Without a U, the gap in r²SCAN+rVV10 of a compound with moments on an open d shell can be several times too narrow.", "r²SCAN+rVV10 can choose the wrong magnetic order, or give one to a crystal that really has none."], "caution": "Some of these results are doubtful; see the notes after them.", "values": {"sites": {"Cu": {"Vzz_1e21_V_per_m2": -14.2, "asymmetry": 0.12, "Vzz_axis": "at 68° to its shortest bond (to Cl)", "isotope": "63Cu", "quadrupole_coupling_size_MHz": 75.7, "highest_NQR_line_MHz": 37.9}, "C1": {"Vzz_1e21_V_per_m2": 1.25, "asymmetry": 0.31}, "C2": {"Vzz_1e21_V_per_m2": 1.58, "asymmetry": 0.57}, "C3": {"Vzz_1e21_V_per_m2": 2.33, "asymmetry": 0.96}, "C4": {"Vzz_1e21_V_per_m2": -2.76, "asymmetry": 0.23}, "C5": {"Vzz_1e21_V_per_m2": 1.38, "asymmetry": 0.49}, "C6": {"Vzz_1e21_V_per_m2": -2.73, "asymmetry": 0.21}, "C7": {"Vzz_1e21_V_per_m2": 1.51, "asymmetry": 0.6}, "C8": {"Vzz_1e21_V_per_m2": 2.33, "asymmetry": 0.84}, "N1": {"Vzz_1e21_V_per_m2": -7.47, "asymmetry": 0.45, "isotope": "14N", "quadrupole_coupling_size_MHz": 3.69, "highest_NQR_line_MHz": 3.18}, "N2": {"Vzz_1e21_V_per_m2": -6.26, "asymmetry": 0.35, "isotope": "14N", "quadrupole_coupling_size_MHz": 3.09, "highest_NQR_line_MHz": 2.59}, "N3": {"Vzz_1e21_V_per_m2": -6.0, "asymmetry": 0.44, "isotope": "14N", "quadrupole_coupling_size_MHz": 2.97, "highest_NQR_line_MHz": 2.55}, "N4": {"Vzz_1e21_V_per_m2": -7.36, "asymmetry": 0.46, "isotope": "14N", "quadrupole_coupling_size_MHz": 3.64, "highest_NQR_line_MHz": 3.15}, "H1": {"Vzz_1e21_V_per_m2": 2.73, "asymmetry": 0.04, "isotope": "2H", "quadrupole_coupling_size_MHz": 0.189, "highest_NQR_line_MHz": 0.143}, "H2": {"Vzz_1e21_V_per_m2": 2.76, "asymmetry": 0.03, "isotope": "2H", "quadrupole_coupling_size_MHz": 0.191, "highest_NQR_line_MHz": 0.145}, "H3": {"Vzz_1e21_V_per_m2": 3.2, "asymmetry": 0.19, "isotope": "2H", "quadrupole_coupling_size_MHz": 0.221, "highest_NQR_line_MHz": 0.177}, "H4": {"Vzz_1e21_V_per_m2": 2.8, "asymmetry": 0.03, "isotope": "2H", "quadrupole_coupling_size_MHz": 0.193, "highest_NQR_line_MHz": 0.147}, "H5": {"Vzz_1e21_V_per_m2": 3.37, "asymmetry": 0.17, "isotope": "2H", "quadrupole_coupling_size_MHz": 0.233, "highest_NQR_line_MHz": 0.185}, "H6": {"Vzz_1e21_V_per_m2": 2.75, "asymmetry": 0.04, "isotope": "2H", "quadrupole_coupling_size_MHz": 0.19, "highest_NQR_line_MHz": 0.144}, "H7": {"Vzz_1e21_V_per_m2": 3.21, "asymmetry": 0.17, "isotope": "2H", "quadrupole_coupling_size_MHz": 0.222, "highest_NQR_line_MHz": 0.176}, "H8": {"Vzz_1e21_V_per_m2": 2.92, "asymmetry": 0.18, "isotope": "2H", "quadrupole_coupling_size_MHz": 0.202, "highest_NQR_line_MHz": 0.161}, "H9": {"Vzz_1e21_V_per_m2": 2.94, "asymmetry": 0.09, "isotope": "2H", "quadrupole_coupling_size_MHz": 0.203, "highest_NQR_line_MHz": 0.157}, "H10": {"Vzz_1e21_V_per_m2": 3.28, "asymmetry": 0.17, "isotope": "2H", "quadrupole_coupling_size_MHz": 0.226, "highest_NQR_line_MHz": 0.179}, "H11": {"Vzz_1e21_V_per_m2": 2.75, "asymmetry": 0.04, "isotope": "2H", "quadrupole_coupling_size_MHz": 0.19, "highest_NQR_line_MHz": 0.145}, "H12": {"Vzz_1e21_V_per_m2": 2.74, "asymmetry": 0.05, "isotope": "2H", "quadrupole_coupling_size_MHz": 0.19, "highest_NQR_line_MHz": 0.145}, "H13": {"Vzz_1e21_V_per_m2": 2.96, "asymmetry": 0.1, "isotope": "2H", "quadrupole_coupling_size_MHz": 0.204, "highest_NQR_line_MHz": 0.158}, "H14": {"Vzz_1e21_V_per_m2": 3.12, "asymmetry": 0.18, "isotope": "2H", "quadrupole_coupling_size_MHz": 0.216, "highest_NQR_line_MHz": 0.172}, "S1": {"Vzz_1e21_V_per_m2": 19.0, "asymmetry": 0.75, "isotope": "33S", "quadrupole_coupling_size_MHz": 31.9, "highest_NQR_line_MHz": 17.4}, "S2": {"Vzz_1e21_V_per_m2": 19.0, "asymmetry": 0.75, "isotope": "33S", "quadrupole_coupling_size_MHz": 31.9, "highest_NQR_line_MHz": 17.4}, "Cl1": {"Vzz_1e21_V_per_m2": 9.95, "asymmetry": 0.33, "isotope": "35Cl", "quadrupole_coupling_size_MHz": 19.6, "highest_NQR_line_MHz": 10.0}, "Cl2": {"Vzz_1e21_V_per_m2": 13.0, "asymmetry": 0.45, "isotope": "35Cl", "quadrupole_coupling_size_MHz": 25.7, "highest_NQR_line_MHz": 13.3}, "Cl3": {"Vzz_1e21_V_per_m2": 11.3, "asymmetry": 0.27, "isotope": "35Cl", "quadrupole_coupling_size_MHz": 22.3, "highest_NQR_line_MHz": 11.3}, "Cl4": {"Vzz_1e21_V_per_m2": 12.2, "asymmetry": 0.33, "isotope": "35Cl", "quadrupole_coupling_size_MHz": 24.1, "highest_NQR_line_MHz": 12.2}}}, "structure": {"cell": {"a": 7.681, "b": 8.405, "c": 13.456, "alpha": 105.26, "beta": 100.24, "gamma": 102.46}, "sites": [["Cu", "2i", 0.0396, 0.0675, 0.2405], ["C", "2i", 0.1607, 0.722, 0.5383], ["C", "2i", 0.2337, 0.4015, 0.0148], ["C", "2i", 0.2912, 0.6799, 0.9815], ["C", "2i", 0.3054, 0.5531, 0.9005], ["C", "2i", 0.3468, 0.562, 0.7982], ["C", "2i", 0.3382, 0.7398, 0.5078], ["C", "2i", 0.4771, 0.1911, 0.6007], ["C", "2i", 0.492, 0.7068, 0.5524], ["N", "2i", 0.196, 0.2664, 0.0479], ["N", "2i", 0.2741, 0.3973, 0.9216], ["N", "2i", 0.3587, 0.7976, 0.4216], ["N", "2i", 0.4313, 0.1389, 0.6792], ["H", "2i", 0.1217, 0.8422, 0.5523], ["H", "2i", 0.051, 0.6245, 0.4743], ["H", "2i", 0.1776, 0.2815, 0.1226], ["H", "2i", 0.1696, 0.6854, 0.6104], ["H", "2i", 0.2122, 0.1537, 0.0053], ["H", "2i", 0.2251, 0.4917, 0.7326], ["H", "2i", 0.2741, 0.2841, 0.8699], ["H", "2i", 0.2521, 0.8249, 0.3773], ["H", "2i", 0.3073, 0.8127, 0.987], ["H", "2i", 0.3002, 0.124, 0.6871], ["H", "2i", 0.4585, 0.5046, 0.7834], ["H", "2i", 0.3868, 0.6953, 0.8], ["H", "2i", 0.4807, 0.3352, 0.3788], ["H", "2i", 0.4843, 0.9124, 0.2788], ["S", "2i", 0.2361, 0.6064, 0.0845], ["S", "2i", 0.3353, 0.2538, 0.513], ["Cl", "2i", 0.0135, 0.1393, 0.6803], ["Cl", "2i", 0.1272, 0.3548, 0.2843], ["Cl", "2i", 0.2562, 0.9875, 0.8462], ["Cl", "2i", 0.2899, 0.0179, 0.1906]], "relaxed_in": "r²SCAN+rVV10", "starting_structure": "a measured one from the Crystallography Open Database"}, "ground_state": {"method": "r²SCAN+rVV10", "program": "dft", "energy_above_hull_meV_per_atom": 198, "magnetic_order": "ferromagnetic", "kind_of_order_is_decided_in_this_method": false}, "notes_on_the_results": {"notes": ["By Löwdin's projections, Cu's d orbitals hold 9.41 electrons, and dxy + dx²−y² − (dxz + dyz)/2 − dz² is −0.53, with z along the axis of Vzz. These counts move charge from anions to cations, so they compare only between sites with like neighbours, and to about 0.03 electron. A positive imbalance makes Vzz more positive, but uneven p orbitals, which aren't counted, often outweigh it.", "Where the asymmetry is near 1, Vzz's sign and axis say little.", "The remaining notes are on the crystal's structure and ground state.", "The magnetic order is undecided, since the lowest states are too close to rank with confidence.", "The gap depends on the order: in r²SCAN+rVV10 and on the same k-points, another state, with opposed spins and no net moment, has a gap that is 0.08 eV wider."]}, "run_times": {"this_property": ["r²SCAN+rVV10 single point with electric field gradients (66 atoms, 64 k-points, spin-polarised): 86 s on 16 vCPUs (AMD EPYC).", "r²SCAN+rVV10 single point (66 atoms, 64 k-points, spin-polarised): 2.1 min on 16 vCPUs (AMD EPYC).", "Together these used 57 vCPU-minutes."]}}